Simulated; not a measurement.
{"formula": "TaZnAl4", "space_group": "Pmmm", "property": "plasma frequency and Fermi velocity", "method": {"name": "r²SCAN", "program": "The DFT code and BoltzTraP2 26.3.1", "known_error": "In our tests on 28 metals, its plasma frequencies missed the measured ones by 13% in the median and were mostly too high, most of all in the magnets Fe and FeSn, at 1.7 and 2.6 times the measured."}, "notes": ["BoltzTraP2 interpolated the bands from 360 irreducible k-points. The sums over the Fermi surface are at 300 K, without spin–orbit coupling. The plasma frequency is Drude's, unscreened. All electrons are taken to have one mean free path λ, which isn't calculated. Correlations that make electrons heavier are left out."], "structure": {"cell": {"a": 3.019, "b": 3.826, "c": 8.228}, "sites": [["Ta", "1a", 0, 0, 0], ["Zn", "1h", 0.5, 0.5, 0.5], ["Al", "2q", 0, 0, 0.336], ["Al", "2t", 0.5, 0.5, 0.1689]], "relaxed_in": "r²SCAN", "starting_structure": "a calculated one from the Alexandria database"}, "values": {"plasma_frequency_eV": 5.64, "rms_fermi_velocity_1e5_m_per_s": 7.99, "resistivity_times_mean_free_path_1e-16_ohm_m2": 13.3, "lowest_plasma_frequency_eV": 3.47, "highest_plasma_frequency_eV": 7.9, "resistivity_times_mean_free_path_along_best_axis_1e-16_ohm_m2": 7.06, "resistivity_times_mean_free_path_along_worst_axis_1e-16_ohm_m2": 30.3}, "ground_state": {"method": "r²SCAN", "program": "dft", "energy_above_hull_meV_per_atom": 120, "magnetic_order": "none"}, "notes_on_the_results": {"notes": ["The plasma frequency is 7.90 eV along a, 4.57 along b and 3.47 along c, with a root mean square of 5.64. On their own k-mesh, these sums have 0.30 states per eV and atom at the Fermi level.", "The resistivity times λ is 7.06 × 10⁻¹⁶ Ω m² along a, 19.4 along b and 30.3 along c, with a harmonic mean of 13.3."]}, "run_times": {"this_property": ["r²SCAN single point with band energies, 2 runs (6 atoms, 440 k-points): 8 s (bands at 320 k-points) and 9 s (bands at 147 k-points) on 4 vCPUs.", "r²SCAN single point with band energies (6 atoms, 440 k-points, bands at 360 k-points): 4 s on 16 vCPUs (AMD EPYC).", "BoltzTraP2, band interpolation and Boltzmann transport, 2 runs (6 atoms, 5 bands): 12 s (147 irreducible k-points) and 13 s (360 irreducible k-points) on 4 vCPUs (AMD EPYC).", "Together these used 3.9 vCPU-minutes."]}}